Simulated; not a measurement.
{"formula": "Ba10CuZn4W5O30", "space_group": "C2/m", "property": "refractive index and optical absorption", "method": {"name": "r²SCAN by independent particles, moved to HSE06's gap, without excitons, local fields, phonons or spin–orbit coupling", "program": "dft", "known_error": "We have no test on magnets, and in our tests on 54 other crystals with direct gaps over 1.2 eV, it missed the refractive index measured below the gap by 3% on average."}, "notes": ["The onsets share the error of HSE06's gap. In our tests on nine magnetic oxides of copper, HSE06's gap was always wider than the measured one, by 1.4 eV on average.", "Coordinates of k are in the reciprocal axes of the conventional cell.", "The remaining notes are on the crystal's structure and ground state.", "r²SCAN can choose the wrong magnetic order, or give one to a crystal that really has none."], "caution": "Some of these results are doubtful; see the notes after them.", "structure": {"cell": {"a": 18.983, "b": 5.694, "c": 14.075, "beta": 118.15}, "sites": [["Ba", "4i", 0.0018, 0, 0.2501], ["Ba", "4i", 0.2001, 0, 0.051], ["Ba", "4i", 0.1996, 0, 0.5497], ["Ba", "4i", 0.4011, 0, 0.3501], ["Ba", "4i", 0.3988, 0, 0.8485], ["Cu", "2a", 0, 0, 0], ["Zn", "4i", 0.1987, 0, 0.7981], ["Zn", "4i", 0.3977, 0, 0.5972], ["W", "2c", 0, 0, 0.5], ["W", "4i", 0.202, 0, 0.3017], ["W", "4i", 0.401, 0, 0.0989], ["O", "4i", 0.0928, 0, 0.6406], ["O", "4i", 0.1108, 0, 0.1646], ["O", "4i", 0.2959, 0, 0.4424], ["O", "4i", 0.3074, 0, 0.959], ["O", "4i", 0.4943, 0, 0.2383], ["O", "8j", 0.0478, 0.2389, 0.4521], ["O", "8j", 0.0509, 0.2577, 0.9496], ["O", "8j", 0.1465, 0.2612, 0.8536], ["O", "8j", 0.1542, 0.2393, 0.3497], ["O", "8j", 0.2505, 0.2391, 0.254]], "relaxed_in": "r²SCAN", "starting_structure": "a calculated one from the Materials Project"}, "values": {"refractive_index_at_long_wavelengths": 2.04, "electronic_permittivity": 4.15, "refractive_index_at_589_nm": 2.07, "refractive_index_at_589_nm_by_polarisation": {"at 54° from c": 2.05, "at 26° from a": 2.08, "along b": 2.08}, "birefringence_at_long_wavelengths": 0.028, "birefringence_at_589_nm": 0.034, "abbe_number": 40, "onset_of_direct_absorption_at_1_per_μm_eV": 4.3, "onset_above_band_gap_eV": 0.86, "onset_of_direct_absorption_at_10_per_μm_eV": 6.28, "direct_absorption_at_589_nm_per_μm": 0, "efficiency_of_an_ideal_solar_cell_0.5_μm_thick_by_direct_absorption_percent": 0.0}, "ground_state": {"method": "r²SCAN", "program": "dft", "energy_above_hull_meV_per_atom": 6, "magnetic_order": "ferromagnetic", "kind_of_order_is_decided_in_this_method": false}, "notes_on_the_results": {"notes": ["Every transition is moved up by 2.55 eV, which makes the least direct gap 3.46 eV, as in HSE06. The band gap in HSE06 is 3.44 eV, and without phonons nothing is absorbed between the two. The calculated cell is nearly 5 copies of a smaller one, whose bands it folds together, so the least direct gap here may be an indirect gap of that smaller cell.", "The transition across r²SCAN's least direct gap, at a point near k = (0.46, 0.21, 0.14) in this cell's folded zone, is forbidden or nearly so: its Kane energy 2|p|²/m is under 0.01 eV. No transition at that point up to 3.0 eV higher has a mean Kane energy of 1 eV.", "Direct absorption that is under 1 per μm, but can still matter in a thick piece, begins at the least direct gap of 3.46 eV.", "Some polarisation reaches 1 per μm at 4.25 eV, and at 5.43 eV all of them do, a spread of 1.18 eV. The first polarisation lies at 24° from a and the last at 51° from c, 89° apart.", "Up to 10 eV, the mean ε₂, smoothed by 0.1 eV, has peaks of 0.66 at 4.7 eV and 8.3 at 7.6 eV.", "The shift exceeds the gap that it corrects, so the strength of the absorption near the edge is uncertain. Where that absorption is strong, the index is uncertain too, even at long wavelengths. In a magnet one shift for all transitions is crude, and those within an ion's own shell, which colour many such crystals, are missing. If p, d or f levels of W form a band edge, spin–orbit coupling mixes them, which can brighten a weak or forbidden transition, though not one that parity forbids, and can shrink the spread between polarisations.", "The remaining notes are on the crystal's structure and ground state.", "The magnetic order is undecided, since the lowest states are too close to rank with confidence.", "Without a U, the gap in r²SCAN of a compound with moments on an open d shell can be several times too narrow."]}, "run_times": {"this_property": ["HSE06 single point with band energies (50 atoms, 16 k-points, bands at 7 k-points, spin-polarised): 97 s on 32 vCPUs (AMD EPYC).", "r²SCAN single point with independent-particle optics (50 atoms, 80 k-points, 20-point k-mesh for the optics, 429 bands, k·p interpolation between the k-points, spin-polarised): 4.2 min on 16 vCPUs (AMD EPYC).", "r²SCAN single point with independent-particle optics (50 atoms, 80 k-points, 1 k-point for the optics, 138 empty bands, spin-polarised): 3.1 min on 16 vCPUs (AMD EPYC).", "Together these used 2.8 vCPU-hours."]}}